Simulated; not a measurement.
{"formula": "Ba2GdO4", "space_group": "I4/mmm", "property": "plasma frequency and Fermi velocity", "method": {"name": "r²SCAN", "program": "The DFT code and BoltzTraP2 26.3.1", "known_error": "In our tests on 28 metals, its plasma frequencies missed the measured ones by 13% in the median and were mostly too high, most of all in the magnets Fe and FeSn, at 1.7 and 2.6 times the measured."}, "notes": ["BoltzTraP2 interpolated the bands from 2511 irreducible k-points. The sums over the Fermi surface are at 300 K, without spin–orbit coupling. The plasma frequency is Drude's, unscreened. All electrons are taken to have one mean free path λ, which isn't calculated. Correlations that make electrons heavier are left out.", "These are the figures of the magnetic order that is given, and can change much with that order.", "The remaining notes are on the crystal's structure and ground state.", "Without a U, r²SCAN can turn an insulating oxide or halide with moments into a metal.", "r²SCAN can choose the wrong magnetic order in a metal."], "structure": {"cell": {"a": 4.391, "c": 13.448}, "sites": [["Ba", "4e", 0, 0, 0.3551], ["Gd", "2a", 0, 0, 0], ["O", "4c", 0, 0.5, 0], ["O", "4e", 0, 0, 0.1676]], "relaxed_in": "r²SCAN", "starting_structure": "a calculated one from the Alexandria database"}, "values": {"plasma_frequency_eV": 2.2, "rms_fermi_velocity_1e5_m_per_s": 2.12, "resistivity_times_mean_free_path_1e-16_ohm_m2": 32.9, "lowest_plasma_frequency_eV": 1.15, "highest_plasma_frequency_eV": 2.57, "resistivity_times_mean_free_path_along_best_axis_1e-16_ohm_m2": 30.1, "resistivity_times_mean_free_path_along_worst_axis_1e-16_ohm_m2": 40.4, "spin_polarisation_of_current_percent": 100}, "ground_state": {"method": "r²SCAN", "program": "dft", "energy_above_hull_meV_per_atom": 86, "magnetic_order": "ferromagnetic"}, "notes_on_the_results": {"notes": ["The plasma frequency is 2.57 eV in the ab plane and 1.15 along c, with a root mean square of 2.20.", "The resistivity times λ is 30.1 × 10⁻¹⁶ Ω m² in the ab plane and 40.4 along c, with a harmonic mean of 32.9.", "The mean plasma frequency is 2.20 eV for the majority spin and 0.00 eV for the minority spin, which add in squares. In these sums the two spins have 0.76 and 0.00 states per eV and atom. With one relaxation time, the current's spin polarisation is 100%, in favour of the majority spin."]}, "run_times": {"this_property": ["r²SCAN single point with band energies, 11 runs (7 atoms, 784 k-points, spin-polarised): from 12 s (bands at 65 k-points) to 2.4 min (bands at 957 k-points) on 16 vCPUs, summing to 6.1 min.", "BoltzTraP2, band interpolation and Boltzmann transport, 5 runs (7 atoms, 3 bands): from 4 s (65 irreducible k-points) to 63 s (2,511 irreducible k-points) on 4 vCPUs (AMD EPYC), summing to 89 s.", "Together these used 1.7 vCPU-hours."]}}